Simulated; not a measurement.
{"formula": "Cr2Fe5", "space_group": "I4/mmm", "property": "relaxed structure and formation energy", "method": {"name": "r²SCAN", "program": "dft", "known_error": "On magnetic metals in our tests, it missed measured formation enthalpies by 0.08 eV per atom and volumes by 2% on average. Its competing phases and elements may have used any of our builds. Put on one zero, their energies agreed within 0.13 meV per atom in nine of ten, but about one magnetic run in fifty ended in another state."}, "notes": ["A learned potential took the relaxation's first steps, and DFT finished it. No distortion of lower symmetry was looked for, except any that an order of spins or orbitals brings, so the crystal may be unstable against one.", "The hull is built from a list of measured and predicted phases of these elements, in the same method. Most of those were relaxed by a learned potential and then loosely by DFT, which in a few left the potential's cell as it was.", "In our tests the cohesive energies of 22 transition metals missed by 0.4 eV per atom on average, and a compound carries its elements' errors in proportion.", "The states at the Fermi level are averaged over about 0.1 eV.", "A label such as Fe1 counts that element's sites, in the structure's order.", "The formation energy is relative to antiferromagnetic bcc Cr and ferromagnetic bcc Fe.", "Our list of phases has no other structure of this formula, so none was compared.", "r²SCAN puts the magnetic metals Cr, Fe and Co too low in energy beside many of their compounds, so one that has been made can seem unstable, most of all where that element is among its competing phases. In our tests, the formation energies of CoSb, Co₂P, Zr₂Co, HfCo₂, FeGe, FeSi and Cr₃Si lay about 0.1 to 0.2 eV per atom above measured ones, but those of Pt's alloys with Cr or Fe (CrPt₃, FePt, FePt₃ and Fe₃Pt) lay about as far below.", "r²SCAN can give a metal moments that are too large, or that the real one lacks, and can choose the wrong order."], "values": {"formation_energy_eV_per_atom": 0.078, "energy_above_hull_meV_per_atom": 78, "cohesive_energy_eV_per_atom": 4.25, "band_gap_eV": 0.0, "states_at_fermi_level_per_eV_per_atom": 0.58, "unenhanced_sommerfeld_coefficient_mJ_per_K2_per_mol_of_atoms": 1.36, "density_g_per_cm3": 7.53, "volume_Å3_per_atom": 12.08, "magnetic_order": "antiferromagnetic", "kind_of_order_is_decided_in_this_method": true, "net_moment_μB_per_formula_unit": 0.0, "dimensions_of_bonding": 3, "is_polar": false, "nearest_neighbours_Å": {"Fe–Fe": 2.46, "Cr–Cr": 2.52}, "neighbours": {"Cr": "8 Cr (4 at 2.52 and 4 at 2.89 Å) and 6 Fe (4 at 2.55, 1 at 2.89 and 1 at 3.00 Å)", "Fe1": "14 Fe (8 at 2.49, 2 at 2.80 and 4 at 2.89 Å)", "Fe2": "9 Fe (4 at 2.46, 1 at 2.80 and 4 at 2.89 Å) and 5 Cr (4 at 2.55 and 1 at 3.00 Å)", "Fe3": "13 Fe (8 at 2.46 to 2.49 and 5 at 2.85 to 2.89 Å) and 1 Cr at 2.89 Å"}, "lowest_mixture_of_other_formulas": [{"formula": "Fe", "share_of_atoms": 0.714}, {"formula": "Cr", "share_of_atoms": 0.286}], "energy_above_that_mixture_meV_per_atom": 78}, "structure": {"cell": {"a": 2.891, "c": 20.229}, "sites": [["Cr", "4e", 0, 0, 0.2866], ["Fe", "2a", 0, 0, 0], ["Fe", "4e", 0, 0, 0.1384], ["Fe", "4e", 0, 0, 0.4296]], "relaxed_in": "r²SCAN", "before_relaxation": {"source": "a calculated one from the Alexandria database", "space_group": "I4/mmm", "cell": {"a": 2.852, "c": 19.684}, "sites": [["Cr", "4e", 0, 0, 0.2848], ["Fe", "2a", 0, 0, 0], ["Fe", "4e", 0, 0, 0.1439], ["Fe", "4e", 0, 0, 0.428]]}}, "notes_on_the_results": {"notes": ["The relaxed crystal is itself among the listed phases, one from Alexandria."]}, "run_times": {"relaxation_and_ground_state": ["The learned potential PET-OMat, first guess at the structure, which DFT may not use (7 atoms): 12 s on 4 vCPUs (AMD EPYC).", "r²SCAN single point, 5 runs (7 atoms, spin-polarised): from 17 s (675 k-points, light settings) to 3.7 min (512 k-points, light settings) on 4 vCPUs (AMD EPYC), summing to 6.9 min.", "r²SCAN relaxation, 6 runs (spin-polarised): from 11 s (7 atoms, 484 k-points, 6 steps) to 27 s (14 atoms, 315 k-points, 8 steps) on 16 vCPUs (AMD EPYC), summing to 98 s.", "r²SCAN single point, 55 runs: from 8 s (7 atoms, 675 k-points, light settings) to 50 s (7 atoms, 675 k-points, spin-polarised, light settings) on 4 vCPUs (AMD EPYC), summing to 19 min.", "r²SCAN single point, 17 runs (14 atoms, spin-polarised): from 7 s (288 k-points, light settings) to 19 s (324 k-points, light settings) on 16 vCPUs, summing to 3.4 min.", "r²SCAN single point with band energies (14 atoms, 576 k-points, bands at 155 k-points, spin-polarised): 27 s on 16 vCPUs (AMD EPYC).", "Together these used 3.2 vCPU-hours."]}}